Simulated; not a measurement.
{"series": "Rh(CH3)F5*, on the clean faces of conductors", "what_changes": "the face", "about": "These values are gathered from the members' own records, and the series may have further members that aren't given here. A pair of members is compared in the methods that have both. The methods disagree on it if two put it in opposite orders, each by more than any stated margin, and it's otherwise too close to tell if one is within that margin. Signs are counted likewise. A percentage is null where the mean size is within the margin. Agreement between methods doesn't show that they're right.", "quantities": [{"quantity": "the energy of Rh(solid) + CH4(g) + 5 HF(g) → Rh(CH3)F5* + 3 H2(g), in eV", "methods_and_checks": ["Plane-wave PAW DFT. rev-vdW-DF2 made the structures and vibrations, from starts that learned potentials proposed, and r²SCAN+rVV10, optB88-vdW and RPBE are single points on those structures. optB88-vdW is close kin to rev-vdW-DF2, so their agreement shows little, and RPBE has no dispersion, so it binds large fragments too weakly. A star marks what is adsorbed. Each fragment is alone in its cell on a clean face, where a film that grows is crowded and rough. Energies are electronic, with no zero-point energy unless they say so. Against 9 binding energies of H, O and small molecules on Ru, Rh and Ir, derived from measurements, the mean absolute error was 0.33 eV (29% of the mean size) in rev-vdW-DF2, 0.49 (43%) in r²SCAN+rVV10, 0.33 (29%) in optB88-vdW and 0.29 (25%) in RPBE. In rev-vdW-DF2, all of them were too strong. RPBE's error is mostly that of NH₃ and two alkanes, which it binds too weakly or not at all. In rev-vdW-DF2, 7 differences between them of over 0.2 eV (0.61 on average) were 25% off, and 100% had the right sign. So rev-vdW-DF2 missed our pass mark (0.2 eV and 25%, with differences under 50% off and 85% right in sign). Trends between faces are barely tested. No measured case had a halogen, a precursor or a large ligand, or was on Mo or a compound. In all 26 whole reactions that were checked against tabulated enthalpies (of metal halides, carbonyls and RuO₄), all four methods put the way from the gaseous precursor to the film too far uphill, by a mean 1.6 to 1.9 eV a molecule (47% to 57% of the mean size). Their spread doesn't show this error, and how it's shared among the steps is unknown."], "members": [{"member": "Rh(111)", "note": "It has a moment, but r²SCAN+rVV10 would make the whole slab a magnet. So that method ran without spin, and its energy includes rev-vdW-DF2's change with spin, of -0.12 eV. In DFT 2 of its 5 starts didn't stay whole, and the lowest of those became Rh(CH3)F4* + F*, so this minimum may be a high and short-lived one, whose energy is no guide to how strongly the face binds it.", "rev-vdW-DF2": 2.81, "r²SCAN+rVV10": 2.25, "optB88-vdW": 2.26, "RPBE": 3.97}, {"member": "RhAl(110)", "note": "In DFT 5 of its 6 starts didn't stay whole, and the lowest of those became Rh(CH3)F3* + 2 F*, so this minimum may be a high and short-lived one, whose energy is no guide to how strongly the face binds it.", "rev-vdW-DF2": 1.19, "r²SCAN+rVV10": 0.64, "optB88-vdW": 0.55, "RPBE": 2.29}], "agreement": {"margin": 0.05, "all methods but RPBE": {"on_each_member's_sign": {"agree": 2, "disagree": 0}, "on_each_pair's_order": {"agree": 1, "disagree": 0}}, "all methods": {"on_each_member's_sign": {"agree": 2, "disagree": 0}, "on_each_pair's_order": {"agree": 1, "disagree": 0}}, "r²SCAN+rVV10 against rev-vdW-DF2": {"on_each_member's_sign": {"agree": 2, "disagree": 0}, "on_each_pair's_order": {"agree": 1, "disagree": 0}, "mean_difference": -0.555, "mean_absolute_difference_as_percent_of_the_mean_size": 27.7, "mean_absolute_difference_in_changes_between_members_as_percent_of_their_mean_size": 0.6}, "optB88-vdW against rev-vdW-DF2": {"on_each_member's_sign": {"agree": 2, "disagree": 0}, "on_each_pair's_order": {"agree": 1, "disagree": 0}, "mean_difference": -0.595, "mean_absolute_difference_as_percent_of_the_mean_size": 29.8, "mean_absolute_difference_in_changes_between_members_as_percent_of_their_mean_size": 5.6}, "RPBE against rev-vdW-DF2": {"on_each_member's_sign": {"agree": 2, "disagree": 0}, "on_each_pair's_order": {"agree": 1, "disagree": 0}, "mean_difference": 1.13, "mean_absolute_difference_as_percent_of_the_mean_size": 56.5, "mean_absolute_difference_in_changes_between_members_as_percent_of_their_mean_size": 3.7}}}]}